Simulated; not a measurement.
{"formula": "Cs3PaCl8", "space_group": "I-42m", "property": "band gap", "method": {"name": "HSE06, without phonons or spin–orbit coupling, but for the values that name the coupling", "program": "dft", "known_error": "In our three tests on gaps that end in an empty f level, HSE06 without spin–orbit coupling lay 0 to 1.1 eV above the measured optical gap."}, "notes": ["The change that spin–orbit coupling makes to the gap is from HSE06 made self-consistent with it.", "Coordinates of k are in the reciprocal axes of the conventional cell.", "The remaining notes are on the crystal's structure and ground state.", "Few compounds of Pa have been made, so a missing competing phase is likelier than usual."], "values": {"band_gap_eV": 3.13, "gap_type": "direct", "valence_top_at": "Γ", "conduction_bottom_at": "Γ", "least_direct_gap_eV": 3.13, "band_gap_with_spin_orbit_eV": 2.88, "least_direct_gap_with_spin_orbit_eV": 2.88}, "structure": {"cell": {"a": 8.49, "c": 11.507}, "sites": [["Cs", "2a", 0, 0, 0], ["Cs", "4d", 0, 0.5, 0.25], ["Pa", "2b", 0, 0, 0.5], ["Cl", "8i", 0.131, 0.131, 0.3054], ["Cl", "8i", 0.2131, 0.2131, 0.5645]], "relaxed_in": "r²SCAN+rVV10", "starting_structure": "a calculated one from the Alexandria database"}, "ground_state": {"method": "r²SCAN+rVV10", "program": "dft", "energy_above_hull_meV_per_atom": 58, "band_gap_eV": 2.02, "band_gap_with_spin_orbit_eV": 1.79, "magnetic_order": "none"}, "notes_on_the_results": {"notes": ["The valence bands are as high at the zone-boundary point k = (0.5, 0, 0.5), to within 0.01 eV."]}, "run_times": {"this_property": ["HSE06 single point with band energies, 2 runs (12 atoms): 52 s (2×2×2 k-mesh, bands at 2 k-points) and 1.9 min (3×3×3 k-mesh, bands at 4 k-points) on 16 vCPUs (Intel Xeon).", "HSE06+SOC single point with band energies (12 atoms, 2×2×2 k-mesh, bands at 2 k-points): 3.1 min on 16 vCPUs (Intel Xeon).", "Together these used 95 vCPU-minutes."]}}